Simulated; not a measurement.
{"formula": "CuZnF5", "space_group": "C2/c", "property": "band gap and magnetic moments under pressure", "method": {"name": "r²SCAN, from cells of slightly less and more volume with the shape and atoms relaxed, at 0 K", "program": "dft", "known_error": "In our tests of r²SCAN on nine mostly stiff crystals without moments, the gap's dE/d ln V was on average 1.0 eV from the measured one and its dE/dP 7 meV per GPa, though a soft crystal's error per GPa can be many times that, and those tests say nothing of a magnet's slopes."}, "notes": ["The remaining notes are on the crystal's structure and ground state.", "r²SCAN can choose the wrong magnetic order, or give one to a crystal that really has none."], "caution": "The crystal's structure or ground state is in some doubt; see the notes after the results.", "values": {"gap_slope_with_pressure_meV_per_GPa": null, "gap_slope_with_log_volume_eV": null, "least_direct_gap_slope_with_log_volume_eV": null, "log_moment_slope_with_log_volume": null, "hydrostatic_bulk_modulus_GPa": null}, "structure": {"cell": {"a": 8.291, "b": 6.092, "c": 7.221, "beta": 115.63}, "sites": [["Cu", "4a", 0, 0, 0], ["Zn", "4e", 0, 0.4706, 0.25], ["F", "4e", 0, 0.0938, 0.25], ["F", "8f", 0.026, 0.3019, 0.9673], ["F", "8f", 0.2468, 0.0465, 0.6349]], "relaxed_in": "r²SCAN", "starting_structure": "a guess, made by putting other elements into another crystal's structure, and relaxing or resizing it with learned potentials"}, "ground_state": {"method": "r²SCAN", "program": "dft", "energy_above_hull_meV_per_atom": 41, "band_gap_eV": 1.02, "magnetic_order": "antiferromagnetic"}, "notes_on_the_results": {"notes": ["Under pressure the cell's shape doesn't follow smoothly, so the numbers that follow may be far off, and don't count as results. With 2% less and more volume (steps of 0.02 in ln V), and the shape and atoms relaxed, in the same magnetic order, the pressure changes by +1.72 and −1.51 GPa, which is a bulk modulus of 80.8 GPa. Each 1% of volume changes a by 0.32%, b by 0.45% and c by 0.30%, and the angles too. The r²SCAN gap changes by −10 meV when squeezed and by +24 meV when stretched. Those make no single slope. The squeezed side alone gives a dE/d ln V of 0.52 eV and the stretched side 1.19, and neither counts as a result. The least direct gap changes by −10 meV when squeezed and by +24 meV when stretched. Those make no single slope. The squeezed side alone gives a dE/d ln V of 0.52 eV and the stretched side 1.19, and neither counts as a result. The integral of the spin density's size, which is 0.26 μB per atom, changes by +0.26% when squeezed and by −0.31% when stretched, so d ln m/d ln V is −0.14.", "The remaining notes are on the crystal's structure and ground state.", "In its magnetic order, a distortion strains the crystal by up to 1.2% and shifts atoms by up to 0.09 Å, which is averaged out in the structure that is given.", "Without a U, the gap in r²SCAN of a compound with moments on an open d shell can be several times too narrow."]}, "run_times": {"this_property": ["r²SCAN relaxation in a fixed cell, 11 runs (28 atoms, 120 k-points, spin-polarised): from 39 s (1 step) to 2.8 min (4 steps) on 16 vCPUs (Intel Xeon), summing to 19 min.", "r²SCAN single point with band energies, 3 runs (28 atoms, 120 k-points, spin-polarised): from 31 s to 53 s (both of those: bands at 37 k-points) on 16 vCPUs (Intel Xeon), summing to 2.1 min.", "Together these used 5.7 vCPU-hours."]}}